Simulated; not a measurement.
{"material": "amorphous Hf₈₇Lu₁₃ oxide", "nominal_atomic_percent": {"Hf": 29.64, "Lu": 4.43, "O": 65.93}, "how_its_cells_were_made": "The learned potential PET-MAD-S 1.6 cooled 6 melts of about 99 atoms (starting temperature 4200 to 4500 K) at 93 to 280 K/ps, with its pressure corrected to DFT's, to 45% of their starting temperature, and then to 300 K in a few ps. VASP, in r²SCAN+rVV10 without spin, then relaxed each glass's atoms and volume at 0 K. Springs kept the hot anions from pairing. So fast a quench leaves more disorder than a real glass has, and the composition may really crystallise or unmix.", "cell": "Number 3 of 6. One cell's values scatter about the glass's.", "atoms_in_the_cell": {"Hf": 29, "Lu": 4, "O": 64}, "structure": {"method": "A learned potential's quench, last relaxed in r²SCAN+rVV10 by our DFT code.", "cubic_cell_side_angstrom": 10.638, "positions_angstrom": {"Hf": [[10.58, 7.22, 10.21], [4.93, 0.56, 10.47], [1.63, 9.44, 4.46], [4.36, 7.3, 4.13], [4.72, 10.52, 3.49], [1.25, 3.59, 7.16], [1.42, 5.56, 4.66], [3.81, 4.31, 9.24], [6.61, 0.69, 7.07], [6.14, 4.98, 6.78], [9.59, 7.49, 4.28], [7.61, 6.13, 9.62], [2.83, 10.55, 7.69], [6.54, 8.2, 6.35], [1.33, 3.91, 0.6], [8.53, 0.24, 4.35], [8.95, 3.08, 6.21], [10.33, 9.75, 1.81], [4.76, 7.95, 9.13], [6.82, 3.03, 9.34], [10.25, 1.23, 9.3], [2.32, 7.58, 1.63], [3.63, 2.28, 5.45], [4.17, 2.76, 1.68], [2.33, 7.23, 7.15], [7.98, 9.38, 9.66], [7.84, 1.34, 1.28], [8.93, 5.03, 2.06], [6.42, 3.29, 4.03]], "Lu": [[0.56, 2.18, 3.3], [7.31, 8.05, 1.87], [5.13, 5.79, 1.22], [10.07, 8.73, 7.12]], "O": [[6.23, 6.77, 7.94], [6.09, 2.28, 0.76], [6.52, 7.84, 10.29], [7.52, 9.97, 5.86], [3.44, 4.5, 0.6], [5.8, 4.85, 10.0], [8.37, 7.57, 5.96], [1.79, 4.17, 9.05], [6.19, 1.12, 9.02], [1.97, 3.35, 4.83], [1.18, 0.15, 8.72], [10.49, 4.37, 5.92], [7.7, 4.66, 8.22], [7.31, 5.89, 1.04], [3.04, 0.37, 4.71], [9.31, 0.06, 0.19], [2.88, 6.12, 3.07], [8.15, 6.57, 3.22], [10.17, 9.57, 5.07], [0.7, 2.19, 10.56], [9.45, 5.53, 10.54], [10.26, 2.6, 7.8], [1.03, 8.75, 0.55], [8.78, 9.13, 3.08], [4.97, 3.82, 5.44], [5.33, 9.0, 4.8], [5.15, 3.6, 7.93], [0.85, 7.56, 8.46], [7.53, 4.4, 5.42], [2.25, 2.83, 2.1], [7.29, 1.79, 5.19], [3.83, 7.49, 0.32], [3.89, 8.55, 7.36], [5.23, 4.23, 2.63], [3.65, 6.28, 8.58], [1.05, 0.09, 2.95], [1.22, 6.1, 0.71], [10.48, 3.72, 1.92], [4.78, 1.97, 3.7], [8.47, 2.43, 10.3], [7.91, 3.37, 2.62], [4.16, 0.56, 1.68], [2.46, 1.96, 7.12], [6.44, 9.35, 8.1], [5.55, 6.5, 5.52], [9.86, 1.74, 5.02], [9.39, 0.98, 2.55], [9.01, 10.36, 8.24], [6.78, 10.28, 0.5], [4.71, 0.86, 6.63], [2.61, 7.49, 5.13], [3.88, 9.91, 9.4], [10.44, 5.7, 3.5], [3.91, 2.29, 10.16], [1.62, 9.37, 6.57], [0.36, 7.03, 5.76], [6.78, 0.31, 3.06], [5.44, 7.43, 2.51], [0.65, 8.18, 3.06], [2.32, 5.27, 6.56], [8.86, 7.65, 8.83], [7.69, 2.29, 7.59], [9.11, 8.25, 0.61], [3.28, 8.92, 3.07]]}}, "density": {"method": "The volume that VASP's r²SCAN+rVV10 gave after the learned potential's quench.", "known_error": "It was 4% from the measured density (root mean square) in 45 oxide glasses and dense films.", "g_per_cm3": 9.52}, "thermal_conductivity": {"method": "Calculated by the harmonic theory of Allen and Feldman, in r²SCAN+rVV10 without spin, by our plane-wave PAW DFT code. That relaxed the cell's atoms again at its volume, to 0.003 eV/Å, and found its force constants by perturbation theory, at 500 eV and Γ. They were interpolated to 4×4×4 wavevectors, with the long-ranged forces of the Born charges. A mode's diffusivity sums its couplings to the others by the heat flux, and we gave that sum's delta function a Gaussian's standard deviation of 1.2 meV, which is four spacings of the lower half of the modes. The modes have Bose–Einstein statistics, and the structure is frozen at every temperature. Anharmonicity, the long free paths of sound waves, any electrons' heat and a film's interfaces are left out.", "known_error": "It usually reads low, and it failed its check on films. For about 55 bulk oxide glasses at room temperature, it gave a median 0.8 of the measured value, and 0.65 to 1.1 for eight in ten. About a quarter of those were measured as diffusivities, which we multiplied by our own heat capacities. For 19 oxide and nitride films the median was 0.8 too, but that range was 0.5 to 1.6, and it predicted the changes between one laboratory's films no better than assuming none. In–Zn and In–Ga–Zn oxides read 0.45 to 0.75, and no oxide of Hf or Zr could be checked. Other temperatures are nearly unchecked, and the cold values can be much lower still, as Si₃N₄'s was at 100 K.", "at_300_k_w_per_m_k": 0.85, "along_x_y_and_z_at_300_k_w_per_m_k": [0.855, 0.792, 0.904], "by_temperature_w_per_m_k": {"100 K": 0.42, "150 K": 0.579, "200 K": 0.7, "250 K": 0.788, "300 K": 0.85, "400 K": 0.929, "500 K": 0.972, "600 K": 0.998}}, "dielectric_response": {"method": "Perturbation theory in r²SCAN+rVV10 by our DFT code, on a shifted 2×2×2 mesh, with the ions' part from the harmonic modes at Γ. One soft mode can dominate that part in a cell.", "known_error": "These weren't themselves checked against measurements. In 356 oxide cells both constants were a median 2% above those of a method in VASP, whose static constant erred by about 25% against measured oxides. That one was 1.6 to 1.8 times too high for five of nine films with much La or Zr, and only 0.4 to 0.6 of the four highest measured constants, those of Nb₂O₅, SrTa₂O₆, LaLuO₃ and a bismuth borate.", "electronic_dielectric_constant": 4.33, "static_dielectric_constant": 17.3, "mean_born_charges_e": {"Hf": 4.92, "Lu": 3.86, "O": -2.47}}, "notes_on_the_results": {"remarks": ["1 of the 6 melts showed Bragg peaks at first, and ended amorphous only when cooled again, faster."]}, "run_times": ["r²SCAN+rVV10 relaxation, perturbation theory with a field and Allen–Feldman sums in our DFT code (97 atoms): 773 s on 16 vCPUs (AMD EPYC)."]}